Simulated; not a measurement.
{"formula": "CsTa2(P3O10)(PO4)2", "space_group": "P-1", "property": "spin–orbit splittings at the band edges", "method": {"name": "r²SCAN with spin–orbit coupling", "program": "dft", "known_error": "In our tests on 11 semiconductors with no atom heavier than tellurium, r²SCAN's split-off energies were typically 5% under the measured ones (in Carrier and Wei, arXiv:cond-mat/0403409), while its gaps are usually too narrow, and its spin splittings have had only one test against measurement (Sakano et al., arXiv:1205.3005)."}, "notes": ["The bands, and so the gap, were made self-consistent with spin–orbit coupling, with no atom moved.", "The crystal has an inversion, which with time reversal keeps every level twofold, so no band's spins are split.", "Coordinates of k are in the reciprocal axes of the conventional cell.", "The remaining notes are on the crystal's structure and ground state.", "In a wide-gap oxide of Ti, V, Nb, Ta, Mo or W, the gap in r²SCAN is typically 0 to 15% below the measured edge of absorption, by our tests."], "structure": {"cell": {"a": 5.16, "b": 10.989, "c": 14.453, "alpha": 82.8, "beta": 86.79, "gamma": 84.69}, "sites": [["Cs", "2i", 0.203, 0.3989, 0.1214], ["Ta", "2i", 0.2014, 0.2107, 0.4907], ["Ta", "2i", 0.2491, 0.9425, 0.1469], ["P", "2i", 0.1013, 0.4135, 0.6536], ["P", "2i", 0.2034, 0.2685, 0.8319], ["P", "2i", 0.2797, 0.8721, 0.922], ["P", "2i", 0.292, 0.9462, 0.3885], ["P", "2i", 0.3068, 0.6473, 0.6386], ["O", "2i", 0.0418, 0.7991, 0.1781], ["O", "2i", 0.0499, 0.8971, 0.441], ["O", "2i", 0.0667, 0.9464, 0.8596], ["O", "2i", 0.063, 0.7236, 0.5955], ["O", "2i", 0.0908, 0.3352, 0.5724], ["O", "2i", 0.1459, 0.5339, 0.3084], ["O", "2i", 0.1786, 0.3603, 0.8977], ["O", "2i", 0.2447, 0.9308, 0.016], ["O", "2i", 0.2645, 0.7385, 0.9343], ["O", "2i", 0.2614, 0.954, 0.2845], ["O", "2i", 0.2758, 0.3284, 0.7263], ["O", "2i", 0.2923, 0.5128, 0.6082], ["O", "2i", 0.3185, 0.0751, 0.4155], ["O", "2i", 0.3228, 0.6499, 0.7387], ["O", "2i", 0.4307, 0.1676, 0.8461], ["O", "2i", 0.4595, 0.3084, 0.4248], ["O", "2i", 0.4568, 0.0858, 0.1229], ["O", "2i", 0.4656, 0.138, 0.583]], "relaxed_in": "r²SCAN", "starting_structure": "a calculated one from the Materials Project"}, "values": {"r²SCAN_gap_without_the_coupling_eV": 3.51, "r²SCAN_gap_with_the_coupling_eV": 3.43, "valence_top_at": "near k = (0.12, 0, −0.42)", "conduction_bottom_at": "Γ", "valence_spin_splitting_meV": 0, "valence_spin_splitting_coefficient_α_eV_Å": 0, "conduction_spin_splitting_meV": 0, "conduction_spin_splitting_coefficient_α_eV_Å": 0}, "ground_state": {"method": "r²SCAN", "program": "dft", "energy_above_hull_meV_per_atom": 0, "magnetic_order": "none"}, "notes_on_the_results": {"notes": ["Without the coupling, neither edge is a threefold level that lies clear of the other bands, so no split-off energy is given."]}, "run_times": {"this_property": ["r²SCAN+SOC single point with band energies (52 atoms, 16 k-points, with a search for the band edges over many further k-points): 1.7 min on 16 vCPUs (Intel Xeon)."]}}